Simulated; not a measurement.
{"formula": "Ni2SnGe", "space_group": "P-6m2", "property": "optical response and colour of a metal", "method": {"name": "r²SCAN", "program": "dft", "known_error": "In our tests on 21 metals, its reflectance near 633 nm missed the measured one by 4 percentage points in the median, but by 19 to 28 in copper, TiN and AuAl₂, and in an earlier test by 38 in VN."}, "notes": ["The spectrum is that of independent particles, without local fields or spin–orbit coupling. The free electrons' damping isn't calculated, but taken as 0.1 eV. The transitions between bands are smeared by 0.1 eV, and their lifetimes, which would smooth peaks and dips, are left out.", "A reflectance is a flat surface's at normal incidence, and the colour is that of its mirror reflection in daylight. They and ε are means over polarisations. The film is free-standing and has that mean ε, and the sunlight is AM1.5G. The sphere is far smaller than the wavelength, and a value for a range is a mean over photon energy. The dip is the lowest clear local minimum from 390 to 750 nm, and its place is only rough.", "The lowest plasmon is taken as the first energy at which ε₁ rises through zero with an ε₂ under 2, or under 5 if that zero is sharp. The strongest peak of energy loss can lie far higher. Over 8 eV ε₁ often grazes zero, so the plasmon can be many eV wide, and another zero could have counted. Its energy hasn't been tested against measurement."], "structure": {"cell": {"a": 3.777, "c": 4.99}, "sites": [["Ni", "2g", 0, 0, 0.263], ["Sn", "1c", "1/3", "2/3", 0], ["Ge", "1f", "2/3", "1/3", 0.5]], "relaxed_in": "r²SCAN", "starting_structure": "a calculated one from the Alexandria database"}, "values": {"unscreened_plasma_energy_of_free_electrons_eV": 7.01, "least_unscreened_plasma_energy_over_polarisations_eV": 4.93, "polarisation_of_plasmon_and_onset": "across c", "lowest_plasmon_eV": 16.17, "interband_onset_eV": null, "reflectance_percent": {"450 nm": 48, "550 nm": 59, "633 nm": 55, "650 nm": 55}, "permittivity_at_633_nm": {"ε1": -0.45, "ε2": 17}, "dip_in_reflectance": {"wavelength_nm": 420, "reflectance_percent": 41}, "interband_ε2": {"0.5 eV": 39, "0.75 eV": 33, "1 eV": 23, "1.25 eV": 15, "1.5 eV": 10, "2 eV": 16, "3 eV": 12, "5 eV": 8.6}, "plasmonic_quality_−ε1/ε2_at_633_nm": 0.03, "colour_CIELAB": {"L*": 81, "a*": -6, "b*": 9, "C*": 11}, "sunlight_absorbed_by_an_opaque_piece_percent": 36, "daylight_through_a_10_nm_film_percent": 26, "width_of_hyperbolic_range_eV": 0.1, "absorption_of_a_small_sphere_in_water_um2_per_um3": {"400 to 700 nm": 17, "700 to 1350 nm": 5.8}, "mean_interband_ε2_from_800_to_2500_nm": 23}, "ground_state": {"method": "r²SCAN", "program": "dft", "energy_above_hull_meV_per_atom": 49, "magnetic_order": "none"}, "notes_on_the_results": {"notes": ["The free electrons' plasma energy is 7.01 eV (7.8 across c and 4.9 along c). The plasmon is given for light polarised across c, where the crystal conducts best. That polarisation's ε₁ first rises through zero at 2.90 eV, but with an ε₂ of 9.3 that is too damped to count as a plasmon. The lowest zero that is sharp, or has little loss, is the plasmon at 16.17 eV.", "Up to 8 eV, the mean ε₂ of the transitions between bands has local peaks of 17 at 2.2 eV and 18 at 3.5 eV. For light polarised across c, the ε₂ of the transitions between bands is already over 1 at 0.3 eV, the lowest energy that is looked at, so no onset is given. A clear window, in which it stays under 1 just above the plasmon, is looked for only where the plasmon lies under 5 eV.", "At 633 nm, by axis, ε is −7.4 + 18i across c and 14 + 14i along c. Depending on the polarisation, it reflects 61% across c and 44% along c, a contrast of 18 points by the unrounded values.", "Between 0.5 and 5 eV, a small sphere of it in water absorbs with its most prominent peak at 2.80 eV, where its cross-section for each volume is 27 μm² per μm³ and ε is −2.2 + 8.9i for the polarisation that absorbs most. By 5 eV that cross-section has risen further, to 61. The sphere's plasmon needs ε₁ near −3.5 and a small ε₂.", "From 1.55 eV to 1.65 eV the crystal is hyperbolic: ε₁ is negative for one polarisation and positive for another, and in both larger in size than ε₂. The loss matters least at 1.60 eV, where ε is −16 + 14i across c and 8.4 + 7.3i along c. Its lower end is set by the positive ε₁, and just beyond it ε is 6.7 + 6.8i along c. Its upper end is set by the negative ε₁, and just beyond it ε is −14 + 14i across c.", "The remaining notes are on the crystal's structure and ground state.", "Another structure of this formula, one from Alexandria in space group P2_1/c, lies 19 meV per atom below the crystal."]}, "run_times": {"this_property": ["r²SCAN single point with independent-particle optics (4 atoms, 1,296 k-points, 64 bands, k·p interpolation between the k-points): 95 s on 4 vCPUs (Intel Xeon)."]}}